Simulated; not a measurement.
{"formula": "Ti3GaB4", "space_group": "Pmmm", "property": "Bader charges", "method": {"name": "r²SCAN, with Bader's analysis of the density", "program": "our DFT code", "known_error": "In our tests on over 100 crystals, our DFT code's and VASP's mean charges of an element differed by 0.01 e in the median, and by about 0.3 e at most, in perchlorates, where our DFT code's match a calculation with all the electrons."}, "notes": ["Sites are numbered by element in the order of the structure's list, and are given only where an element's atoms differ by 0.05 e or more.", "A Bader charge is not an oxidation state: in a salt it's usually smaller, and in an alloy it also counts how the atoms share the space.", "Our own script averages the atoms' charges, and gives any maximum of the density on a bond between two like atoms of a non-metal or metalloid to those atoms.", "Electrons between the atoms, as in an electride, count as an atom's unless the density has a maximum there."], "values": {"mean_charges_e": {"Ti": 1.41, "Ga": -0.59, "B": -0.91}, "charges_of_unlike_sites_e": {"Ti1": 1.53, "Ti2": 1.35, "B1": -1.05, "B2": -0.78}, "mean_basin_volumes_Å3": {"Ti": 9.1, "Ga": 16.7, "B": 9.3}}, "structure": {"cell": {"a": 3.029, "b": 3.3, "c": 8.134}, "sites": [["Ti", "1a", 0, 0, 0], ["Ti", "2s", 0.5, 0, 0.3084], ["Ga", "1g", 0, 0.5, 0.5], ["B", "2r", 0, 0.5, 0.2154], ["B", "2t", 0.5, 0.5, 0.1094]], "relaxed_in": "r²SCAN", "starting_structure": "a calculated one from the Open Quantum Materials Database"}, "ground_state": {"method": "r²SCAN", "program": "our DFT code", "energy_above_hull_meV_per_atom": 67, "magnetic_order": "none"}, "run_times": {"this_property": ["Our DFT code, r²SCAN single point with Bader charges (8 atoms, 1,080 k-points): 24 s on 4 vCPUs (AMD EPYC)."]}}